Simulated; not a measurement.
{"formula": "MnFe2I8", "space_group": "C2/m", "property": "magnetic ground state among collinear orders", "method": {"name": "r²SCAN+U+rVV10 (U = 1.7 eV on Mn and 2.5 eV on Fe)", "program": "dft", "known_error": "On oxides and halides with a U in our tests, it told rightly whether a magnet has a net moment or is an antiferromagnet in 158 of 184, missed measured ordered moments by 0.3 μB on average, and gave an order to 10 of 11 that really have none. Its competing phases and elements may have used any of our builds. Put on one zero, their energies agreed within 0.13 meV per atom in nine of ten, but about one magnetic run in fifty ended in another state."}, "notes": ["The moments are spins alone, and a site's is that within a sphere whose radius is about 0.4 of its atom's shortest bond.", "A label such as I1 counts that element's sites, in the structure's order.", "The values with spin–orbit coupling rest on a further run, with no atom moved and the spins started along c. All the others leave it out.", "In our tests on five chlorides and bromides, the gap in r²SCAN with a U was up to 1.5 eV too narrow.", "With spin–orbit coupling a gap in r²SCAN+U+rVV10 is usually too narrow, so it needn't be nearer the real one than the gap without."], "caution": "Some of these results are doubtful; see the notes after them.", "structure": {"cell": {"a": 14.426, "b": 8.526, "c": 6.811, "beta": 92.02}, "sites": [["Mn", "2a", 0, 0, 0], ["Fe", "4i", 0.1722, 0, 0.6245], ["I", "4i", 0.1711, 0, 0.2471], ["I", "4i", 0.339, 0, 0.7395], ["I", "8j", 0.0832, 0.2384, 0.7593]], "relaxed_in": "r²SCAN+U+rVV10 (U = 1.7 eV on Mn and 2.5 eV on Fe)", "starting_structure": "a calculated one from the Alexandria database"}, "values": {"magnetic_order": "antiferromagnetic", "kind_of_order_is_decided_in_this_method": true, "net_moment_μB_per_formula_unit": 0.0, "site_moments_μB": {"Mn": [4.58, -4.58], "Fe": [3.78, -3.78], "I1": [0.1, -0.1], "I2": [0.14, -0.14], "I3": [0.09, -0.09]}, "with_spin_orbit": {"sizes_of_spin_moments_μB": {"Mn": 4.58, "Fe": 3.77}}, "without_it_on_the_same_k_points": {"sizes_of_spin_moments_μB": {"Mn": 4.58, "Fe": 3.78}}, "list_of_orders": [{"order": "the ground state's order (spins opposed in all of the Fe–Mn pairs at 3.68 Å, all at 4.87 Å and all of the Fe–Fe pairs at 5.12 Å)", "energy_meV_per_magnetic_atom": -57}, {"order": "spins opposed in all of the Fe–Mn pairs at 3.68 Å, all at 4.87 Å and half of the Fe–Fe pairs at 5.12 Å", "energy_meV_per_magnetic_atom": -50}, {"order": "Fe opposed to Mn (spins opposed in all of the Fe–Mn pairs at 3.68 Å, all at 4.87 Å and none of the Fe–Fe pairs at 5.12 Å)", "energy_meV_per_magnetic_atom": -41}, {"order": "parallel spins", "energy_meV_per_magnetic_atom": 0}]}, "ground_state": {"method": "r²SCAN+U+rVV10", "program": "dft", "energy_above_hull_meV_per_atom": 77}, "notes_on_the_results": {"notes": ["By their coarse meshes of k-points, the list's energies can be several meV off.", "The crystal's relaxation moved far from the starting structure.", "Spins are opposed in all of the Fe–Mn pairs at 3.63 Å and in all at 4.85 Å. The spins form alternating (1 0 −1) layers, 3.1 Å apart.", "This is the lowest state found from 18 collinear starts. The list's distances and energies, per Mn or Fe atom, are from rougher runs with fewer k-points, on the structure relaxed from parallel spins. With the two compared states relaxed and with the full k-points, this state lies 61 meV per Mn or Fe atom below parallel spins. The list leaves out further states, from −37 up.", "The ground state's band edges weren't searched for again with spin–orbit coupling, so its gap with that may be too wide."]}}